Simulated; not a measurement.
{"formula": "Sr2ScAu4Ga3", "space_group": "P-4m2", "property": "orbital make-up of the electronic states", "method": {"name": "r²SCAN, with Löwdin's projections of the states", "program": "our DFT code", "known_error": "In our tests on 61 crystals, our DFT code and VASP agreed within 0.05 eV on a centre and 1 point on a share nine times in ten, but another choice of orbitals often changes a share by 10 to 60% of itself, and typically moves a centre by 0.1 eV, or by 0.3 for an early metal's d and 0.7 for a metal's p."}, "notes": ["Our DFT code projects the states on free atoms' orbitals, made orthogonal by Löwdin's method, and our own script averages over energy, so counts and shares are approximate.", "A shell's centre is the mean energy of the middle 80% of its filled states, over all its element's atoms, and its marks are the means around their 10% and 90% points. Its count includes its share of the bonds, so a formally empty shell has one too.", "Energies are from the Fermi level, and states are counted down to −12 eV, or −17 for Sc 3d, Ga 4s and Ga 4p. A shell may have gaps between its marks, so its centre is a mean and needn't be a level. Weight in a distant band can pull a mark far out, and the centre too.", "Densities of states are of both spins, and are converged to about 5%, except beside narrow peaks and in dips. Those at the Fermi level are averaged over about 0.1 eV, so beside a steep edge they take in its tail.", "The rest of the states lies in shells that aren't named, such as most elements' outer s, or in no orbital, as between the atoms. Most metals' empty p shells aren't projected on, so their neighbours' counts and shares take in part of that weight.", "The empty d shell of Sr is projected on for the shares, and not for the counts.", "The d shells of Sr and Sc are wide enough to take in part of the neighbours' states, so their weight in the filled states and at the Fermi level can be too high.", "These states are calculated without spin–orbit coupling, which would split Au 5d."], "structure": {"cell": {"a": 4.482, "c": 11.006}, "sites": [["Sr", "2g", 0, 0.5, 0.2656], ["Sc", "1a", 0, 0, 0], ["Au", "1c", 0.5, 0.5, 0.5], ["Au", "1d", 0, 0, 0.5], ["Au", "2g", 0, 0.5, 0.8547], ["Ga", "1b", 0.5, 0.5, 0], ["Ga", "2g", 0, 0.5, 0.6229]], "relaxed_in": "r²SCAN", "starting_structure": "a calculated one from the Alexandria database"}, "values": {"filled_shells": {"Sc 3d": {"electrons_per_atom": 1.8, "centre_eV": -2.17, "lower_mark_eV": -5.7, "upper_mark_eV": -0.2}, "Au 5d": {"electrons_per_atom": 9.6, "centre_eV": -5.14, "lower_mark_eV": -6.0, "upper_mark_eV": -4.1}, "Ga 4s": {"electrons_per_atom": 1.5, "centre_eV": -6.45, "lower_mark_eV": -8.7, "upper_mark_eV": -1.8}, "Ga 4p": {"electrons_per_atom": 2.7, "centre_eV": -2.79, "lower_mark_eV": -6.0, "upper_mark_eV": -0.4}}, "states_at_the_fermi_level_per_eV_per_atom": 0.45, "mean_states_per_eV_per_atom_in_ranges_from_the_fermi_level": {"−1.5 to 0 eV": 0.46, "−0.3 to 0 eV": 0.47, "0 to 0.3 eV": 0.6, "0 to 1.5 eV": 0.5}, "shares_at_the_fermi_level_percent": {"Ga 4p": 37, "Sr 4d": 20, "Sc 3d": 19, "Au 5d": 8, "Ga 4s": 3, "the rest": 13}, "states_at_the_fermi_level_per_eV_per_atom_of_its_element": {"Sr 4d": 0.45, "Sc 3d": 0.84, "Au 5d": 0.088, "Ga 4s": 0.047, "Ga 4p": 0.55}}, "ground_state": {"method": "r²SCAN", "program": "our DFT code", "energy_above_hull_meV_per_atom": 93, "magnetic_order": "none"}, "notes_on_the_results": {"notes": ["Within 1.5 eV of the Fermi level the density of states, per eV and atom and averaged over about 0.1 eV, is highest (0.79) at +0.35 eV. It stays above half of that from −1.43 to +0.78 eV. Within 1.5 eV of the Fermi level it is lowest (0.30) at +0.95 eV."]}, "run_times": {"this_property": ["Our DFT code, r²SCAN single point with density of states, 2 runs (10 atoms, 256 k-points, 1,350-point k-mesh for the density of states): 23 to 64 s each on 16 vCPUs.", "Of these, the runs added for the analysis of the shells (methods run: r²SCAN) used 6.1 vCPU-minutes.", "Of these, the runs added for the analysis of the Fermi level (methods run: r²SCAN) used 17 vCPU-minutes.", "A calculation may also rest on runs that weren't added for it."]}}